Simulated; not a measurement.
{"formula": "RbLiNpCl5", "space_group": "C2/c", "property": "magnetic ground state among collinear orders", "method": {"name": "r²SCAN+rVV10", "program": "dft", "known_error": "On compounds of Ce, Yb and the actinides in our tests, it told rightly whether a magnet has a net moment or is an antiferromagnet in 29 of 41, and gave moments to 30 of 43 that have no magnetic order."}, "notes": ["The moments are spins alone, and a site's is that within a sphere whose radius is about 0.4 of its atom's shortest bond.", "The values with spin–orbit coupling rest on a further run, with no atom moved and the spins started along c. All the others leave it out. A small change in an actinide's spin doesn't show that the coupling matters little.", "A partly filled 5f shell has several states in r²SCAN, and a calculation can end in one that is up to 0.1 eV per atom above the lowest, with another gap and another ranking of the magnetic orders.", "The moments on neptunium are the spins alone, without the orbital moment, which opposes the spin and is usually as large or larger. The real moments on neptunium, and their order, may be quite different, or they may vanish.", "r²SCAN puts the filled 5f levels of neptunium too high and the empty ones too low, so the real gap may be much wider than r²SCAN's, as it was by 1.5 to 2 eV in our tests of three dioxides.", "With spin–orbit coupling a gap in r²SCAN+rVV10 is usually too narrow, so it needn't be nearer the real one than the gap without."], "caution": "Some of these results are doubtful; see the notes after them.", "values": {"magnetic_order": "antiferromagnetic", "kind_of_order_is_decided_in_this_method": true, "net_moment_μB_per_formula_unit": 0.0, "site_moments_μB": {"Np": [3.68, -3.68]}, "with_spin_orbit": {"sizes_of_spin_moments_μB": {"Np": 3.55}}, "without_it_on_the_same_k_points": {"sizes_of_spin_moments_μB": {"Np": 3.68}}, "list_of_orders": [{"order": "spins opposed in half of the Np–Np pairs at 4.91 Å and none at 7.49 Å", "energy_meV_per_magnetic_atom": -32}, {"order": "the ground state's order (spins opposed in all of the Np–Np pairs at 4.91 Å and all at 7.49 Å)", "energy_meV_per_magnetic_atom": -32}, {"order": "spins opposed in none of the Np–Np pairs at 4.91 Å and all at 7.49 Å", "energy_meV_per_magnetic_atom": -4.9}, {"order": "spins opposed in half of the Np–Np pairs at 4.91 Å and all at 7.49 Å", "energy_meV_per_magnetic_atom": -2.1}, {"order": "parallel spins", "energy_meV_per_magnetic_atom": 0}]}, "structure": {"cell": {"a": 8.673, "b": 12.204, "c": 9.821, "beta": 110.14}, "sites": [["Rb", "4e", 0, 0.3601, 0.25], ["Li", "4e", 0, 0.6876, 0.25], ["Np", "4a", 0, 0, 0], ["Cl", "4e", 0, 0.098, 0.25], ["Cl", "8f", 0.1157, 0.2001, 0.6163], ["Cl", "8f", 0.1841, 0.4255, 0.9376]], "relaxed_in": "r²SCAN+rVV10", "starting_structure": "a calculated one from the Alexandria database"}, "ground_state": {"method": "r²SCAN+rVV10", "program": "dft", "energy_above_hull_meV_per_atom": 82}, "notes_on_the_results": {"notes": ["By their coarse meshes of k-points, the list's energies can be several meV off.", "Spins are opposed in all of the Np–Np pairs at 4.91 Å. The spins form alternating (1 0 −1) layers, 3.8 Å apart.", "This is the lowest state found from six collinear starts. The list's distances and energies, per Np, are from rougher runs with fewer k-points, on the structure relaxed from parallel spins. With the full k-points, and relaxed only where that promised a gain, this state lies 0.7 meV per Np below parallel spins. Relaxing this order promised next to no gain, so its structure is the one to which the parallel start relaxed. The order that is lowest in the list ends 0.3 meV per Np above this one. The list leaves out further states, from −1.5 up.", "The list's differences are far larger than the final runs', so its states probably have other fillings of the orbitals, and those differences aren't couplings of the spins."]}}